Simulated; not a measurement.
{"formula": "CaLaNi2Si4", "space_group": "Amm2", "property": "relaxed structure and formation energy", "method": {"name": "r²SCAN", "program": "dft", "known_error": "On alloys and other crystals with few anions or none in our tests, it missed measured formation enthalpies by 0.05 eV per atom and volumes by 1.5% on average. Its competing phases and elements may have used any of our builds. Put on one zero, their energies agreed within 0.13 meV per atom in nine of ten, but about one magnetic run in fifty ended in another state."}, "notes": ["A learned potential took the relaxation's first steps, and DFT finished it. No distortion of lower symmetry was looked for, except any that an order of spins or orbitals brings, so the crystal may be unstable against one.", "The hull is built from a list of measured and predicted phases of these elements, in the same method. Most of those were relaxed by a learned potential and then loosely by DFT, which in a few left the potential's cell as it was.", "In our tests the cohesive energies of 22 transition metals missed by 0.4 eV per atom on average, and a compound carries its elements' errors in proportion.", "The states at the Fermi level are averaged over about 0.1 eV.", "A label such as Ni1 counts that element's sites, in the structure's order.", "Our list of phases has no other structure of this formula, so none was compared."], "values": {"formation_energy_eV_per_atom": -0.713, "energy_above_hull_meV_per_atom": 9, "cohesive_energy_eV_per_atom": 4.96, "band_gap_eV": 0.0, "states_at_fermi_level_per_eV_per_atom": 0.39, "unenhanced_sommerfeld_coefficient_mJ_per_K2_per_mol_of_atoms": 0.92, "density_g_per_cm3": 4.88, "volume_Å3_per_atom": 17.38, "magnetic_order": "none", "dimensions_of_bonding": 3, "is_polar": true, "nearest_neighbours_Å": {"Ni–Si": 2.29, "Ca–Si": 3.08, "La–Si": 3.12}, "neighbours": {"Ca": "10 Si (6 at 3.08, 2 at 3.13 and 2 at 3.20 Å) and 4 Ni at 3.14 Å", "La": "10 Si (6 at 3.12, 2 at 3.17 and 2 at 3.27 Å), 4 Ni at 3.13 Å and 2 La at 4.01 Å [1 more Ni at 3.52 Å]", "Ni1": "5 Si (2 at 2.34, 1 at 2.35 and 2 at 2.40 Å) and 4 La at 3.13 Å", "Ni2": "5 Si (1 at 2.29, 2 at 2.30 and 2 at 2.36 Å) and 4 Ca at 3.14 Å", "Si1 and Si4": "4 Ni at 2.30 to 2.40 Å, 4 Si at 2.89 Å, 2 La at 3.12 to 3.17 Å and 2 Ca at 3.08 to 3.13 Å", "Si2": "1 Ni at 2.35 Å, 2 Si at 2.43 Å, 4 La at 3.12 Å and 2 Ca at 3.20 Å", "Si3": "1 Ni at 2.29 Å, 2 Si at 2.43 Å, 4 Ca at 3.08 Å and 2 La at 3.27 Å"}, "shortest_distances_of_other_pairs_Å": {"Ni–Ni": 3.71}, "lowest_mixture_of_other_formulas": [{"formula": "CaNiSi2", "space_group": "Cmcm", "share_of_atoms": 0.5, "formation_energy_eV_per_atom": -0.613, "structure_is_by_analogy": true}, {"formula": "LaNiSi2", "space_group": "Cmcm", "share_of_atoms": 0.5, "formation_energy_eV_per_atom": -0.832, "structure_is_from": "the Materials Project"}], "energy_above_that_mixture_meV_per_atom": 9}, "structure": {"cell": {"a": 4.013, "b": 4.16, "c": 16.657}, "sites": [["Ca", "2a", 0, 0, 0], ["La", "2b", 0.5, 0, 0.2158], ["Ni", "2a", 0, 0, 0.7871], ["Ni", "2b", 0.5, 0, 0.4269], ["Si", "2a", 0, 0, 0.3594], ["Si", "2a", 0, 0, 0.646], ["Si", "2b", 0.5, 0, 0.5642], ["Si", "2b", 0.5, 0, 0.8594]], "relaxed_in": "r²SCAN", "before_relaxation": {"source": "a calculated one from the Open Quantum Materials Database", "space_group": "Amm2", "cell": {"a": 4.024, "b": 4.153, "c": 16.697}, "sites": [["Ca", "2a", 0, 0, 0], ["La", "2b", 0.5, 0, 0.2147], ["Ni", "2a", 0, 0, 0.786], ["Ni", "2b", 0.5, 0, 0.4268], ["Si", "2a", 0, 0, 0.3583], ["Si", "2a", 0, 0, 0.6455], ["Si", "2b", 0.5, 0, 0.5639], ["Si", "2b", 0.5, 0, 0.8588]]}}, "notes_on_the_results": {"notes": ["The formation energy is relative to fcc Ca, double hcp La, ferromagnetic fcc Ni and diamond Si.", "No lower state came from starting with parallel or opposed spins."]}, "run_times": {"relaxation_and_ground_state": ["The learned potential PET-OMat, first guess at the structure, which DFT may not use (8 atoms): 22 s on 4 vCPUs (AMD EPYC).", "r²SCAN single point, 8 runs (8 atoms): from 13 s (280 k-points, light settings) to 25 s (576 k-points) on 4 vCPUs (AMD EPYC), summing to 2.5 min.", "r²SCAN single point, 4 runs (16 atoms, spin-polarised, light settings): from 13 s (140 k-points) to 22 s (144 k-points) on 16 vCPUs (AMD EPYC), summing to 65 s.", "r²SCAN relaxation, 2 runs (8 atoms): 9 s (270 k-points, 5 steps) and 18 s (576 k-points, 4 steps) on 16 vCPUs (AMD EPYC).", "r²SCAN single point with band energies (8 atoms, 320 k-points, bands at 258 k-points): 12 s on 16 vCPUs (AMD EPYC).", "Together these used 39 vCPU-minutes."]}}